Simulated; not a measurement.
{"formula": "MgPdP", "space_group": "P-62m", "property": "orbital make-up of the electronic states", "method": {"name": "r²SCAN, with Löwdin's projections of the states", "program": "our DFT code", "known_error": "In our tests on 61 crystals, our DFT code and VASP agreed within 0.05 eV on a centre and 1 point on a share nine times in ten, but another choice of orbitals often changes a share by 10 to 60% of itself, and typically moves a centre by 0.1 eV, or by 0.3 for an early metal's d and 0.7 for a metal's p."}, "notes": ["Our DFT code projects the states on free atoms' orbitals, made orthogonal by Löwdin's method, and our own script averages over energy, so counts and shares are approximate.", "A shell's centre is the mean energy of the middle 80% of its filled states, over all its element's atoms, and its marks are the means around their 10% and 90% points. Its count includes its share of the bonds, so a formally empty shell has one too.", "Energies are from the Fermi level, and states are counted down to −12 eV, or −17 for P 3p. A shell may have gaps between its marks, so its centre is a mean and needn't be a level. Weight in a distant band can pull a mark far out, and the centre too.", "Densities of states are of both spins, and are converged to about 5%, except beside narrow peaks and in dips. Those at the Fermi level are averaged over about 0.1 eV, so beside a steep edge they take in its tail.", "The rest of the states lies in shells that aren't named, such as most elements' outer s, or in no orbital, as between the atoms. Most metals' empty p shells aren't projected on, so their neighbours' counts and shares take in part of that weight."], "structure": {"cell": {"a": 6.505, "c": 3.825}, "sites": [["Mg", "3f", 0.4166, 0, 0], ["Pd", "3g", 0.75, 0, 0.5], ["P", "1a", 0, 0, 0], ["P", "2d", "1/3", "2/3", 0.5]], "relaxed_in": "r²SCAN", "starting_structure": "a calculated one from the Alexandria database"}, "values": {"filled_shells": {"Pd 4d": {"electrons_per_atom": 9.3, "centre_eV": -3.76, "lower_mark_eV": -5.9, "upper_mark_eV": -1.6}, "P 3p": {"electrons_per_atom": 4.3, "centre_eV": -3.99, "lower_mark_eV": -6.5, "upper_mark_eV": -0.8}}, "states_at_the_fermi_level_per_eV_per_atom": 0.54, "mean_states_per_eV_per_atom_in_ranges_from_the_fermi_level": {"−1.5 to 0 eV": 0.44, "−0.3 to 0 eV": 0.42, "0 to 0.3 eV": 0.38, "0 to 1.5 eV": 0.22}, "shares_at_the_fermi_level_percent": {"P 3p": 44, "Pd 4d": 40, "the rest": 16}, "states_at_the_fermi_level_per_eV_per_atom_of_its_element": {"Pd 4d": 0.64, "P 3p": 0.71}}, "ground_state": {"method": "r²SCAN", "program": "our DFT code", "energy_above_hull_meV_per_atom": 46, "magnetic_order": "none"}, "notes_on_the_results": {"notes": ["Within 1.5 eV of the Fermi level the density of states, per eV and atom and averaged over about 0.1 eV, is highest (0.54) at the Fermi level. Within 1.5 eV of the Fermi level it is lowest (0.035) at +1.40 eV."]}, "run_times": {"this_property": ["Our DFT code, r²SCAN single point with density of states (9 atoms, 441 k-points, 2,448-point k-mesh for the density of states): 18 s on 16 vCPUs (AMD EPYC)."]}}